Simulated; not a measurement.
{"title": "Selective deposition: HfCl₄ [hafnium tetrachloride] on a layer of the inhibitor Hhfac [hexafluoroacetylacetone (enol)] on bare W(110)", "layer": {"each_molecule_binds_by": "Hhfac → C₅HO₂F₆* + ½ H₂", "molecules_in_the_full_cell": 3, "molecules_per_nm2": 2.0, "note": "The layer is taken as given here, whether or not it would form and last at a process's temperature."}, "notation": "A star marks what is bound to the surface, and an inhibitor's group is written as its formula in square brackets.", "series": [{"series": "Selective deposition: HfCl₄ [hafnium tetrachloride] on a layer of Hhfac [hexafluoroacetylacetone (enol)] on each surface", "what_changes": "the surface"}, {"series": "Selective deposition: each precursor on a layer of Hhfac [hexafluoroacetylacetone (enol)] on bare W(110)", "what_changes": "the precursor"}, {"series": "Selective deposition: HfCl₄ [hafnium tetrachloride] on a layer of each inhibitor on bare W(110)", "what_changes": "the inhibitor"}], "method": {"slab": "The slab was cut from the bulk crystal, with 4 atomic layers. The lowest 2 are held at the bulk's places. Its pattern was then repeated in a wider cell. Learned potentials proposed the layer's packing. For this record DFT relaxed all but the 42 held atoms of the slab's 126 (W₈₄C₁₅H₃O₆F₁₈), in a periodic cell of 12.94 by 12.94 Å at 118° (1.48 nm²) that is 25 Å high. Those atoms and that height are the full layer's.", "dft": "Plane-wave PAW DFT, with a cutoff of 570 eV (around which the plane waves fade out), a 2×2 mesh of k-points shifted from Γ by 0.5 and 0.5 of a step, Gaussian smearing of 0.2 eV and a dipole correction. Each gas is one molecule in a box, at the same cutoff. Structures were converged on r²SCAN+rVV10's own forces, to 0.05 eV/Å, or at worst 0.1, unless a doubt says otherwise, by our optimiser, in which a learned potential only chooses the next point. Each energy is then a single point with a search for lower electronic states, magnetic ones included. The values in optB88-vdW and rev-vdW-DF2 are such single points on r²SCAN+rVV10's structures, and not those methods' own minima or saddles.", "search": "The structures were proposed by the potential PET-MAD (PET-MAD-S 1.6, learned from r²SCAN without spin), with D3(BJ) added. For binding, the whole precursor was dropped on the layer from up to 32 starts, and the lowest were briefly annealed with the layer. A reaction's own start counts as bound too, unless the potential's way in to it has a hump that would hinder it. A lower start behind such a hump is noted, or listed as a reaction if it binds by over 1.8 eV. Each search's energies count from the lowest, in DFT, of a few forms of the layer alone, among them any lower one that it had itself made. These reactions were searched, unless a note says otherwise: the sort that is fastest on the clean face and up to two others, at the roomiest places that the layer leaves, and the likeliest of a few sorts of attack on the inhibitor. For each, the precursor was lowered into the layer from up to 32 starts, held with its bonds half made, and annealed. The lowest structures were climbed to saddles, or scanned along those bonds. Where the top was low, the precursor was also drawn back out by stages, to look for a higher point on its way in. DFT then converged the best path's top and its products, but didn't follow the path between them. A saddle has a negative curvature in DFT along the reacting bonds, and may have soft unstable motions besides. Where none was reached, the top is a structure that springs held, without the springs' energy, which can lie above or below the true saddle. Where the way in has a top too, the values are for the one whose free energy at 500 K is estimated to be higher, and each rate takes whichever is higher by its own method and temperature. A second learned potential also annealed some of the best structures, and its structure is used where DFT found that clearly lower. A lower pose or path, or another reaction altogether, may exist.", "warnings": "The optimiser's points go through the program's interface for dynamics, which can warn of a trajectory's energy whenever the search jumps to an unrelated structure. A real change of electronic state at a given structure shows against its single point, and is then listed as a doubt.", "states": "All of these are r²SCAN+rVV10's, unless a key names another method. An atom's number is its place in the cell, and a bonded neighbour is any atom within about 1.3 times the sum of the covalent radii, which at a saddle can be a mere contact. Energies count from the surface before the step, with any arriving gas far away. The dipole is the whole cell's, and is positive where its positive end is on top. The room above a site is the mean distance to the inhibitors' nearest heavy atom from points 1.5, 3 and 4.5 Å above it, each counted up to 6 Å. Positions are those of the precursor and the atoms that hold it, with the vacuum along +z.", "rates": "Rates are by transition-state theory, from each named method's energies on r²SCAN+rVV10's structures, with a value for each temperature. The spread is the range of the methods' logarithms. rev-vdW-DF2 and optB88-vdW are close kin, so their agreement shows little. Gases are ideal, with their translation, rigid rotation, symmetry number and spin. Vibrations from the clean face are r²SCAN+rVV10's harmonic ones for the same sort of state without the inhibitor, so they leave out any entropy that crowding takes. Estimated vibrations come from a rule of ours, which turns a gas's rigid motions into soft vibrations and is fitted to calculated ones, so their prefactors are only typical ones. On 919 calculated states, most of them outside that fit, it misses the free energy's thermal part by 12% on average (about 13-fold in a rate at 280 °C), and by far more with bulky ligands, so it's shifted to match a like calculated state where there is one. Every site is taken to cover 0.2 nm², to match the calculated one, to ignore its neighbours and to trap each molecule that strikes it while it's empty. Desorption follows from that by detailed balance. “At once” marks a constant over kT/h, about 10¹³ s⁻¹, where this theory fails and no spread is given. A reaction's rate is how fast an unreacted site is converted for good, if that were its only reaction. A product can fall back until its by-product leaves, or until a further step uses it up, which is assumed to take a second. Only the time that a site spends unreacted is counted, so a rate can exceed that step's. The rate includes the wait for a molecule, so it can't exceed the collisions, and methods that all reach that limit may still differ on the barrier. Tunnelling, other conformers and a weakly bound molecule's free gliding are left out, so the spread isn't the whole error. These are single steps on an ideal face, and not rates of growth."}, "known_errors": ["This method's transition states missed our check against measurements: r²SCAN+rVV10 put 18 of 19, mostly of small molecules on silicon and metals, lower against the gas than experiments do, and was off by 0.38 eV on average (76% of their mean size, or 3.7 decades in a rate at 250 °C), and rev-vdW-DF2 by 0.30 eV (59%). A second check judged r²SCAN+rVV10's mean errors by pass marks that we fixed beforehand. Its measurements are mostly of small molecules, and its desorptions mostly of weakly bound ones, near 200 K. The 55 free-energy barriers to desorption from metals were 22% off, mostly too high, which passes, but is no better than guessing one value for all (rev-vdW-DF2 was 30% off, mostly too low, and misses). Without Au and Ag r²SCAN+rVV10's error is 32%, which would miss. The 31 on bare oxides and graphite were 18% off, which passes (rev-vdW-DF2 was 29% off, and misses). The 20 prefactors of desorption were 1.5 decades off, mostly too high, which only just passes, but is no better than guessing one value for all. The 16 free-energy barriers to a first reaction on metals were 26% off, mostly too low, which misses (rev-vdW-DF2 was 26% off, mostly too low, and misses). The 14 free-energy barriers to a layer's decomposition on metals were 51% off, mostly too high, which misses, and is no better than guessing one value for all (rev-vdW-DF2 was 50% off, and misses). The worst was four times too high, in a perfect layer that left its fragments no free site, and 3 more layers gave no value. The 10 chances that a precursor reacts at a collision were 4.2 decades off, too high in 8, which misses, and is no better than guessing one value for all (rev-vdW-DF2 was 4.0 decades off, too high in 8, and misses). About half of those references are our estimates from the dose that saturates a face, whereas the calculation is for its best site. The 12 chances that H₂ or CH₄ reacts at a collision with a metal were 1.6 decades off, too high in 12, which passes (rev-vdW-DF2 was 1.0 decades off, too high in 10, and passes). The 43 full layers' densities were 27% off, which misses. On metals the outcome was right for 42 of 43 molecules that react on heating, and 18 of 27 that leave whole, which misses. Another 5 of its slowest cases hadn't ended. No rate was checked for a precursor of Mo, Ru or Hf, on a native oxide, or for any precursor on a layer.", "The layer is one packing in a small periodic cell, on an ideal slab, and a missing molecule repeats in every cell. A real layer has a range of gaps, and boundaries and dirt, and can spread aside to make room. A co-reactant can also change it, as by hydrolysing a silane's remaining ligands. So these numbers don't say whether a real film grows. No barrier in a layer has been checked against a measurement.", "Forty cases on layers were searched again, from another seed and with twice the effort. In r²SCAN+rVV10, 76 bound states moved by 0.06 eV on average (5% of the binding), and three were lower by 0.2 to 0.9 eV. 126 reactions' tops moved by 0.15 eV (13% of their mean distance from the gas's level): 12 were lower by 0.2 to 1.3 eV, and 14 higher by 0.2 to 1.0. So the fastest rate at 250 °C moved over a hundredfold on 17 of 75 faces. Both searches share their potentials and their rules for sites, and can miss the same path.", "Outside the rates, energies are electronic ones, extrapolated to no smearing, with no zero-point, thermal or entropy terms and no spin–orbit coupling. They hold for this slab and coverage, and the slab's size wasn't varied for this case.", "These are calculated steps on ideal slabs, and no forecast of whether or where a film grows, even where the methods agree. A rule that we built on such steps called 22 of 50 published cases of selective deposition rightly (44%), where always saying “no selectivity” gets 25."], "on_the_full_layer": {"the_layer_alone": {"room_above_the_roomiest_site_Å": 3.0, "work_function_eV": 5.25, "dipole_e_Å": -0.16}, "binding": {"value": {"quantity": "adsorption energy of the whole precursor, which is negative where it binds", "eV": {"r²SCAN+rVV10": -0.75, "optB88-vdW": -0.71, "rev-vdW-DF2": -0.48}, "agreement": "The slab's 3 methods with dispersion agree on the sign, and span 0.27 eV, or 36% of r²SCAN+rVV10's value."}, "held_by": "bonding of its Hf to an inhibitor's F and bonding of its Cl to the face's W", "shortest_distances_Å": {"its Cl to the face's W": 2.66, "its Hf to an inhibitor's F": 2.44}, "height_of_its_Hf_above_the_undisturbed_layer's_highest_heavy_atom_Å": 0.3, "bader_charge_of_the_bound_molecule_e": 0.06}, "reactions": [{"sort": "scission of its Hf–Cl bond", "equation": "HfCl₄ → HfCl₃* + Cl*", "outcome": "DFT converged a saddle. On the way in between the inhibitors, the potential found no hump that lay above both its own top of the reaction and a level 1.1 eV under the gas. That top lies below the bound precursor, so no barrier from there was found.", "doubts": ["Some of these results are doubtful; see the notes after them."], "values": [{"quantity": "energy of the saddle, from the layer and the gas apart", "eV": {"r²SCAN+rVV10": -1.56, "optB88-vdW": -1.14, "rev-vdW-DF2": -1.15}, "agreement": "The slab's 3 methods with dispersion agree on the sign, and span 0.42 eV, or 27% of r²SCAN+rVV10's value."}, {"quantity": "that top less the same reaction's on the clean face, each from its own reactants apart, in its own cell and at its own best site, which needn't be the same one", "eV": {"r²SCAN+rVV10": 1.46, "optB88-vdW": 1.31, "rev-vdW-DF2": 1.47}, "agreement": "The slab's 3 methods with dispersion agree on the sign, and span 0.16 eV, or 11% of r²SCAN+rVV10's value."}, {"quantity": "reaction energy with all the products on the surface, from the layer and the gas apart", "eV": {"r²SCAN+rVV10": -1.69, "optB88-vdW": -1.23, "rev-vdW-DF2": -1.28}, "agreement": "The slab's 3 methods with dispersion agree on the sign, and span 0.46 eV, or 27% of r²SCAN+rVV10's value."}], "states": [{"state": "the reaction's top", "energy_eV": -1.56, "lengths_Å": {"Hf127–Cl131": 3.32, "Cl131–W81": 2.55}, "height_of_its_Hf_above_the_undisturbed_layer's_highest_heavy_atom_Å": -1.8, "bonded_neighbours_Å": {"W81": "O113 2.20, Cl131 2.55, 10 W at 2.67 to 3.24", "Hf127": "O85 2.04, Cl128 2.35, Cl129 2.40, Cl130 2.53, W84 2.96, W67 3.05, W68 3.07, W83 3.62", "Cl131": "W64 2.39, W81 2.55, W84 2.64"}, "bader_charges_e": {"W81": 0.36, "Hf127": 2.17, "Cl131": -0.58}, "work_function_eV": 5.45, "dipole_e_Å": -0.32}, {"state": "the products on the surface", "energy_eV": -1.69, "lengths_Å": {"Hf127–Cl131": 3.75, "Cl131–W81": 2.53}, "height_of_its_Hf_above_the_undisturbed_layer's_highest_heavy_atom_Å": -1.9, "bonded_neighbours_Å": {"W81": "O113 2.20, Cl131 2.53, 10 W at 2.67 to 3.26", "Hf127": "O85 2.04, Cl128 2.35, Cl130 2.41, Cl129 2.56, W67 2.83, W84 3.10, W68 3.20, W83 3.36", "Cl131": "W64 2.39, W81 2.53, W84 2.66"}, "bader_charges_e": {"W81": 0.37, "Hf127": 2.13, "Cl131": -0.57}, "work_function_eV": 5.46, "dipole_e_Å": -0.34}], "positions_Å": {"the reaction's top": "W64 2.30 3.86 12.54; W67 5.28 -0.56 12.68; W68 4.98 2.15 12.70; W69 4.79 4.88 12.73; W81 -0.21 2.69 12.67; W84 2.50 1.06 12.70; Hf127 4.04 0.64 15.20; Cl128 3.87 0.94 17.52; Cl129 5.24 -1.44 15.18; Cl130 4.84 3.03 15.03; Cl131 1.55 2.73 14.51"}, "notes_on_the_results": {"doubts": ["Its saddle wasn't followed down to the reactants and the products."]}}], "not_searched": ["No further reaction was searched, since in the learned potential the precursor reacts freely with the face itself."], "rates": {"celsius": [150, 250, 350], "gas_pressure_Pa": 10, "log10_collisions_with_a_site_per_second": [4.2, 4.1, 4.1], "the_whole_molecule": {"vibrations": "estimated", "entropy_of_adsorption_J_per_mol_K_at_250_C_and_1_bar": -200, "desorption": {"log10_prefactor_per_second_at_250_C": 18.3, "arrhenius_activation_energy_eV_at_250_C": {"r²SCAN+rVV10": 0.69, "optB88-vdW": 0.65}, "log10_rate_constant_per_second": {"r²SCAN+rVV10": [10.1, 11.7, 12.7], "rev-vdW-DF2": ["at once", "at once", "at once"], "optB88-vdW": [10.5, 12.0, 13.0]}}, "log10_share_of_sites_taken_if_it_did_not_react": {"r²SCAN+rVV10": [-5.9, -7.6, -8.7], "rev-vdW-DF2": [-9.1, -10.2, -10.8], "optB88-vdW": [-6.4, -7.9, -9.0], "spread": [3.2, 2.6, 2.1]}}, "reactions": [{"equation": "HfCl₄ → HfCl₃* + Cl*", "note": "By r²SCAN+rVV10 at 250 °C its product mostly falls back, so its rate rests on the assumed further step, and would be higher if that is quicker.", "vibrations": "from the clean face and estimated", "over_its_transition_state_from_the_bound_molecule": {"log10_rate_constant_per_second": {"r²SCAN+rVV10": ["at once", "at once", "at once"], "rev-vdW-DF2": ["at once", "at once", "at once"], "optB88-vdW": ["at once", "at once", "at once"]}}, "log10_reverse_rate_constant_per_second": {"r²SCAN+rVV10": [11.0, 11.3, 11.5], "rev-vdW-DF2": [11.1, 11.4, 11.6], "optB88-vdW": [11.5, 11.7, 11.8], "spread": [0.5, 0.4, 0.3]}, "log10_rate_of_first_reaching_its_product_per_site_per_second": {"r²SCAN+rVV10": [4.2, 4.1, 4.1], "rev-vdW-DF2": [4.2, 4.1, 4.1], "optB88-vdW": [4.2, 4.1, 4.1], "spread": [0.0, 0.0, 0.0]}, "log10_rate_per_site_per_second": {"r²SCAN+rVV10": [4.1, 1.6, -0.9], "rev-vdW-DF2": [0.3, -2.4, -4.3], "optB88-vdW": [-0.2, -2.8, -4.6], "spread": [4.3, 4.4, 3.7]}}]}}, "on_the_layer_with_one_molecule_missing": {"the_layer_alone": {"room_above_the_roomiest_site_Å": 3.3, "work_function_eV": 5.17, "dipole_e_Å": -0.11}, "binding": {"value": {"quantity": "adsorption energy of the whole precursor, which is negative where it binds", "eV": {"r²SCAN+rVV10": -2.49, "optB88-vdW": -2.05, "rev-vdW-DF2": -2.04}, "agreement": "The slab's 3 methods with dispersion agree on the sign, and span 0.45 eV, or 18% of r²SCAN+rVV10's value."}, "held_by": "bonding of its Hf to the face's W and bonding of its Cl to the face's W", "shortest_distances_Å": {"its Cl to the face's W": 2.6, "its Hf to the face's W": 2.83}, "height_of_its_Hf_above_the_undisturbed_layer's_highest_heavy_atom_Å": -1.8, "bader_charge_of_the_bound_molecule_e": -0.53}, "reactions": [{"sort": "scission of its Hf–Cl bond", "equation": "HfCl₄ → HfCl₃* + Cl*", "outcome": "DFT converged a saddle, which in the learned potential leads from the whole precursor to the products. On the way in between the inhibitors, the potential found no hump that lay above both its own top of the reaction and a level 1.1 eV under the gas. That top lies below the bound precursor, so no barrier from there was found.", "values": [{"quantity": "energy of the saddle, from the layer and the gas apart", "eV": {"r²SCAN+rVV10": -2.53, "optB88-vdW": -2.11, "rev-vdW-DF2": -2.12}, "agreement": "The slab's 3 methods with dispersion agree on the sign, and span 0.42 eV, or 17% of r²SCAN+rVV10's value."}, {"quantity": "that top less the same reaction's on the clean face, each from its own reactants apart, in its own cell and at its own best site, which needn't be the same one", "eV": {"r²SCAN+rVV10": 0.49, "optB88-vdW": 0.34, "rev-vdW-DF2": 0.5}, "agreement": "The slab's 3 methods with dispersion agree on the sign, and span 0.16 eV, or 33% of r²SCAN+rVV10's value."}, {"quantity": "reaction energy with all the products on the surface, from the layer and the gas apart", "eV": {"r²SCAN+rVV10": -2.75, "optB88-vdW": -2.27, "rev-vdW-DF2": -2.31}, "agreement": "The slab's 3 methods with dispersion agree on the sign, and span 0.48 eV, or 17% of r²SCAN+rVV10's value."}], "states": [{"state": "the reaction's top", "energy_eV": -2.53, "lengths_Å": {"Hf113–Cl117": 3.34, "Cl117–W76": 2.4}, "height_of_its_Hf_above_the_undisturbed_layer's_highest_heavy_atom_Å": -2.0, "bonded_neighbours_Å": {"W76": "Cl117 2.40, 10 W at 2.66 to 3.15", "Hf113": "F111 2.22, Cl115 2.44, Cl114 2.49, Cl116 2.50, W72 2.67, W67 3.11, W68 3.12, W73 3.34", "Cl117": "W76 2.40, W75 2.59"}, "bader_charges_e": {"W76": 0.2, "Hf113": 1.85, "Cl117": -0.59}, "work_function_eV": 4.64, "dipole_e_Å": 0.33}, {"state": "the products on the surface", "energy_eV": -2.75, "lengths_Å": {"Hf113–Cl117": 4.26, "Cl117–W76": 2.45}, "height_of_its_Hf_above_the_undisturbed_layer's_highest_heavy_atom_Å": -2.0, "bonded_neighbours_Å": {"W76": "Cl117 2.45, 10 W at 2.67 to 3.16", "Hf113": "F111 2.20, Cl115 2.44, Cl114 2.47, Cl116 2.48, W72 2.66, W68 3.11, W67 3.15, W73 3.26", "Cl117": "W76 2.45, W75 2.55, W80 2.66"}, "bader_charges_e": {"W76": 0.16, "Hf113": 1.84, "Cl117": -0.59}, "work_function_eV": 4.63, "dipole_e_Å": 0.34}], "positions_Å": {"the reaction's top": "W67 5.27 -0.59 12.70; W68 4.97 2.19 12.72; W73 7.56 3.24 12.76; W75 10.43 -1.05 12.67; W76 10.28 1.70 12.58; Hf113 6.69 0.93 15.00; Cl114 7.82 3.12 15.35; Cl115 4.67 2.27 15.21; Cl116 5.12 -0.99 15.23; Cl117 9.99 0.54 14.67"}}, {"sort": "the reaction of a pose as DFT relaxed it", "equation": "HfCl₄ → its products* (Hf–Cl parted)", "outcome": "A pose that the learned potential had reached from the gas, with springs keeping the precursor whole, reacted as DFT relaxed it. No barrier before that pose was searched for.", "values": [{"quantity": "reaction energy with all the products on the surface, from the layer and the gas apart", "eV": {"r²SCAN+rVV10": -2.34, "optB88-vdW": -1.85, "rev-vdW-DF2": -1.94}, "agreement": "The slab's 3 methods with dispersion agree on the sign, and span 0.49 eV, or 21% of r²SCAN+rVV10's value."}], "states": [{"state": "the products on the surface", "energy_eV": -2.34, "height_of_its_Hf_above_the_undisturbed_layer's_highest_heavy_atom_Å": -2.0, "bonded_neighbours_Å": {"Hf113": "Cl116 2.35, Cl115 2.48, Cl117 2.49, W73 2.84, W76 2.85, W77 2.92, W72 3.42"}, "bader_charges_e": {"Hf113": 1.8}, "work_function_eV": 5.15, "dipole_e_Å": -0.08}]}], "not_searched": ["No further reaction was searched, since in the learned potential the precursor reacts freely with the face itself."], "rates": {"celsius": [150, 250, 350], "gas_pressure_Pa": 10, "log10_collisions_with_a_site_per_second": [4.2, 4.1, 4.1], "the_whole_molecule": {"vibrations": "estimated", "entropy_of_adsorption_J_per_mol_K_at_250_C_and_1_bar": -200, "desorption": {"log10_prefactor_per_second_at_250_C": 18.3, "arrhenius_activation_energy_eV_at_250_C": {"r²SCAN+rVV10": 2.43, "rev-vdW-DF2": 1.98, "optB88-vdW": 1.99}, "log10_rate_constant_per_second": {"r²SCAN+rVV10": [-10.6, -5.1, -1.3], "rev-vdW-DF2": [-5.2, -0.7, 2.3], "optB88-vdW": [-5.4, -0.8, 2.2], "spread": [5.4, 4.4, 3.6]}}, "log10_share_of_sites_taken_if_it_did_not_react": {"r²SCAN+rVV10": [0.0, 0.0, 0.0], "rev-vdW-DF2": [0.0, 0.0, 0.0], "optB88-vdW": [0.0, 0.0, 0.0], "spread": [0.0, 0.0, 0.0]}}, "reactions": [{"equation": "HfCl₄ → HfCl₃* + Cl*", "note": "By r²SCAN+rVV10 at 150 °C its product mostly falls back, so its rate rests on the assumed further step, and would be higher if that is quicker, as when its parts move apart on the metal or one of them desorbs.", "vibrations": "from the clean face and estimated", "over_its_transition_state_from_the_bound_molecule": {"log10_rate_constant_per_second": {"r²SCAN+rVV10": ["at once", "at once", 13.1], "rev-vdW-DF2": ["at once", "at once", "at once"], "optB88-vdW": ["at once", "at once", "at once"]}}, "log10_reverse_rate_constant_per_second": {"r²SCAN+rVV10": [10.0, 10.5, 10.8], "rev-vdW-DF2": [10.4, 10.8, 11.1], "optB88-vdW": [10.6, 11.0, 11.3], "spread": [0.6, 0.5, 0.5]}, "log10_rate_of_first_reaching_its_product_per_site_per_second": {"r²SCAN+rVV10": [4.2, 4.1, 4.1], "rev-vdW-DF2": [4.2, 4.1, 4.1], "optB88-vdW": [4.2, 4.1, 4.1], "spread": [0.0, 0.0, 0.0]}, "log10_rate_per_site_per_second_if_it_were_the_only_reaction": {"r²SCAN+rVV10": [3.0, 2.5, 2.2], "rev-vdW-DF2": [3.1, 2.6, 2.3], "optB88-vdW": [2.6, 2.2, 2.0], "spread": [0.5, 0.4, 0.3]}}, {"equation": "HfCl₄ → its products* (Hf–Cl parted)", "note": "No barrier was found on the path to its product. By r²SCAN+rVV10 at 150 °C its product mostly falls back, so its rate rests on the assumed further step, and would be higher if that is quicker.", "vibrations": "estimated", "log10_rate_per_site_per_second_if_it_were_the_only_reaction": {"r²SCAN+rVV10": [-1.8, -1.4, -1.1], "rev-vdW-DF2": [-1.2, -0.9, -0.7], "optB88-vdW": [-2.4, -1.9, -1.5], "spread": [1.2, 1.0, 0.8]}}]}}, "run_times": ["annealing of the layer with the learned potential PET-MAD and D3(BJ), 2 runs (112 to 126 atoms): 235 to 292 s each on 16 vCPUs (AMD EPYC, Intel Xeon).", "search for the precursor's poses on the layer with the learned potential PET-MAD and D3(BJ), 2 runs (117 to 131 atoms): 414 to 486 s each on 16 vCPUs (AMD EPYC).", "search for the precursor's reaction in the layer with the learned potential PET-MAD and D3(BJ), 2 runs (117 to 131 atoms): 1,202 to 1,741 s each on 16 vCPUs (AMD EPYC).", "r²SCAN+rVV10 relaxation of a molecule in the DFT code, with the learned potential PET-MAD choosing the steps (5 atoms): 39 s on 8 vCPUs (AMD EPYC).", "r²SCAN+rVV10 single point of a molecule in the DFT code, with a search for lower electronic states (5 atoms): 42 s on 8 vCPUs (AMD EPYC).", "r²SCAN+rVV10 relaxation, with the learned potential PET-MAD choosing the steps, 15 runs (112 to 131 atoms): 72 to 842 s each on 16 vCPUs (AMD EPYC, Intel Xeon).", "anneals by molecular dynamics, and relaxations with a learned potential, and not DFT, 6 runs (117 to 131 atoms): 112 to 176 s each on one shared H100.", "r²SCAN+rVV10 single point, with a search for lower electronic states, 9 runs (112 to 131 atoms): 919 to 2,169 s each on 16 vCPUs (AMD EPYC, Intel Xeon).", "r²SCAN+rVV10 search for a saddle in the DFT code, with the learned potential PET-MAD choosing the steps, 3 runs (117 to 131 atoms): 408 to 1,173 s each on 16 vCPUs (AMD EPYC).", "rev-vdW-DF2 single point, with a search for lower electronic states, 9 runs (112 to 131 atoms): 431 to 1,605 s each on 16 vCPUs (AMD EPYC, Intel Xeon).", "optB88-vdW single point, with a search for lower electronic states, 9 runs (112 to 131 atoms): 436 to 2,407 s each on 16 vCPUs (AMD EPYC, Intel Xeon).", "rev-vdW-DF2 single point of a molecule in the DFT code, with a search for lower electronic states (5 atoms): 55 s on 8 vCPUs (Intel Xeon).", "optB88-vdW single point of a molecule in the DFT code, with a search for lower electronic states (5 atoms): 61 s on 8 vCPUs (Intel Xeon)."]}